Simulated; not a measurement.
{"formula": "Bi12TiO20", "space_group": "I23", "property": "core-level shift in X-ray photoemission", "of": {"line": "O 1s", "reference": "IrO₂, in space group 136"}, "method": {"name": "r²SCAN without spin–orbit coupling, with a core electron taken out of one atom in a supercell of 33 atoms, and the valence electrons relaxed (ΔSCF). Our own script subtracts the reference crystal's result", "program": "VASP 6.6.1, with our DFT code and pydefect 0.10.1 for a charged supercell's images", "known_error": "In our tests on 16 lines of oxides with a gap, 11 shifts were 0.4 to 1.5 eV above the measured ones, by 1.1 on average, and the others, which were Ti's and those of the narrow-gap Bi₂O₂Se, were up to 0.8 below them."}, "notes": ["The hole leaves the supercell charged. The screening part includes a correction of +0.45 eV for its periodic images, with the electrons' permittivity of 5.7 that our DFT code gives in r²SCAN.", "Counted from the valence band's top, as the known error's measurements of such crystals are too, a shift tells as much of that top as of the atom's charge. Counted from the Fermi level, as most spectra are, the line would lie higher by up to that top's real distance from the conduction band. The top is r²SCAN's, whose error differs between kinds of state, so a small shift between two crystals with unlike tops may be the functional's.", "The sites of O are numbered as the structure lists them, and a value without a site is the mean over its atoms.", "A positive shift is a higher binding energy than the reference's. The initial-state part is from the level's depth in the ground state, and the screening part is positive where the hole is screened less well than in the reference. Satellites, vibrations and surfaces are left out.", "The level's depth is from the crystal's own cell, and the screening part from two runs of the supercell with the same settings, with the hole and without. There the hole's atom is a species of its own, and the others may have softer PAW files.", "The reference was calculated at its measured structure.", "The remaining notes are on the crystal's structure and ground state.", "With spin–orbit coupling a gap in r²SCAN is usually too narrow, so it needn't be nearer the real one than the gap without."], "caution": "The crystal's structure or ground state is in some doubt; see the notes after the results.", "values": {"binding_energy_from_the_valence_band_top_eV": 527.99, "binding_energy_shift_eV": -2.01, "initial_state_part_eV": -2.84, "screening_part_eV": 0.83, "binding_energy_from_the_valence_band_top_by_site_eV": {"O1": 528.17, "O2": 527.64, "O3": 528.05}, "binding_energy_shift_by_site_eV": {"O1": -1.83, "O2": -2.36, "O3": -1.95}, "initial_state_part_by_site_eV": {"O1": -2.66, "O2": -3.21, "O3": -2.77}, "screening_part_by_site_eV": {"O1": 0.83, "O2": 0.85, "O3": 0.82}, "counted_from": "the valence band's top", "reference_counted_from": "the Fermi level"}, "structure": {"cell": {"a": 10.217}, "sites": [["Bi", "24f", 0.0159, 0.1769, 0.3189], ["Ti", "2a", 0, 0, 0], ["O", "8c", 0.1932, 0.1932, 0.1932], ["O", "8c", 0.3967, 0.3967, 0.3967], ["O", "24f", 0.0125, 0.3667, 0.7478]], "relaxed_in": "r²SCAN", "starting_structure": "a calculated one from the Materials Project"}, "ground_state": {"method": "r²SCAN", "program": "our DFT code", "energy_above_hull_meV_per_atom": 0, "magnetic_order": "none"}, "notes_on_the_results": {"notes": ["The remaining notes are on the crystal's structure and ground state.", "The ground state's band edges weren't searched for again with spin–orbit coupling, so its gap with that may be too wide.", "Without spin–orbit coupling, a wide gap in r²SCAN of an oxide of Bi is typically within about 10% of the measured edge of absorption."]}, "run_times": {"this_property": ["Our DFT code, r²SCAN DFPT permittivity and Born charges with their ground state (33 atoms, 32 k-points, 160-point k-mesh for the field's response in a reduced basis): 24 min on 16 vCPUs (Intel Xeon).", "pydefect, image-charge correction: 2 s on 4 vCPUs (AMD EPYC).", "Its runs, timed or not, include those on its reference."]}}